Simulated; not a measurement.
{"formula": "In2O3", "space_group": "R-3c", "property": "point defect", "of": {"defect": "interstitial Li"}, "method": {"name": "r²SCAN supercell at one k-point, searched from several starting structures in PBEsol, corrected for its size, and set against HSE06's band edges", "program": "VASP 6.6.1, with our DFT code for the band edges and the permittivity, and pydefect 0.10.1 for the correction", "known_error": "This sort of defect wasn't checked systematically, but donors' levels deeper than 0.1 eV were 0.4 eV from measured ones on average, and anion vacancies' 0.6 eV; formation energies were 0.5 eV off for Schottky and Frenkel pairs, nearly all in halides, and a like calculation of neutral oxygen vacancies was 0.8 eV off."}, "notes": ["Charges from +1 to −1 were calculated, in a supercell of 60 atoms whose images lie 9.7 Å apart. There, at one mean-value k-point, away from Γ, VASP relaxed six defect structures with PBEsol, and then, with r²SCAN, the best at each charge that the defect held. A relaxation stops, often at its first step in the second functional, once it is predicted to gain under 4 meV more in the first or 8 meV in the second, and that gain is counted. One that runs out of steps may have up to 50 meV left. The size correction (after Kumagai and Oba) uses a static permittivity of 11.1 to 14.0 by axis.", "The remaining notes are on the crystal's structure and ground state.", "The measured crystal that matches it was made under high pressure, and may be only metastable at normal pressure.", "A real form can lie above another if it is made at high pressure or temperature. DFT can also misrank two forms, as r²SCAN puts rutile above anatase, and hcp Co above bcc.", "The gap of an oxide of Zn, Cd, In or tetravalent Sn in r²SCAN is often half the real one."], "caution": "Some of these results are doubtful; see the notes after them.", "values": {"host_band_gap_eV": 2.74, "stable_charges": [1, 0], "transition_levels": [{"charges": "+1/0", "above_valence_band_eV": 2.72, "below_conduction_band_eV": 0.02, "kind": "shallow donor"}], "formation_energy_with_fermi_level_at_valence_band_top_eV": {"+1": -2.12, "0": 0.6}, "formation_energy_with_fermi_level_in_mid_gap_eV": -0.75, "growth_for_these_energies": {"favours_the_defect": "most", "chemical_potentials_from_elements_at_0_K_eV": {"Li": -1.74}, "in_equilibrium_with": ["solid InO from Alexandria", "solid LiInO₂ from the Materials Project"]}}, "structure": {"cell": {"a": 5.508, "c": 14.561}, "sites": [["In", "12c", 0, 0, 0.143], ["O", "18e", 0.2966, 0, 0.25]], "relaxed_in": "r²SCAN", "starting_structure": "a measured one from the Crystallography Open Database"}, "ground_state": {"method": "r²SCAN", "program": "our DFT code", "energy_above_hull_meV_per_atom": 21, "magnetic_order": "none"}, "notes_on_the_results": {"notes": ["Aligned by the mean electrostatic potential, HSE06's valence-band top lies 0.75 eV below r²SCAN's, and its conduction-band bottom 0.17 eV above r²SCAN's, whose gap is 1.81 eV with the supercell's settings. Unless it is said below, a deep level stays put while those edges move, so its depth changes by that edge's shift.", "The level (+1/0) is shallow: no deeper state of its electron was found by a search that began in PBEsol, and a hydrogen-like model with a calculated band mass of 0.2 free-electron masses binds it by roughly 0.018 eV.", "At a charge of +1, it has 6 O at 2.04 to 2.33 Å and 2 In at 2.37 Å.", "From its element at 0 K, whatever else that would form, it costs 1.74 eV less.", "O₂ is taken as no richer than at 1000 K and 1 bar, and all else is at 0 K. With the Fermi level less than 2.12 eV above the valence-band top its energy is below zero, so it would form until it had pushed the Fermi level back.", "Only the nearest neighbours are listed, so longer bonds may be left out. HSE06 often makes so wide a gap too narrow, by a few tenths of an eV or, in the widest, by over 2 eV, so levels may lie further from one edge or both than is given, and one just inside the true gap may be missed. The edges' error also passes into the formation energies of charged states, and of those with a shallow or localised carrier.", "The remaining notes are on the crystal's structure and ground state.", "The crystal lies 21 meV per atom above another structure of this formula, a measured one (COD 2310009) in space group Ia-3."]}, "run_times": {"this_property": ["Our DFT code, r²SCAN single point (10 atoms, 4×4×4 k-mesh): 6 s on 4 vCPUs (Intel Xeon Platinum 8488C).", "Our DFT code, HSE06 single point with band energies, 2 runs (10 atoms, 4×4×4 k-mesh, bands at 1 k-point): 9 to 13 s each on 16 vCPUs (AMD EPYC).", "Our DFT code, r²SCAN single point with band energies (10 atoms, 196 k-points, bands at 4 k-points): 11 s on 4 vCPUs (Intel Xeon).", "Our DFT code, r²SCAN DFPT Γ-point phonons, permittivity and Born charges with their ground state (10 atoms, 5×5×5 k-mesh, further k-points of its own for the field's response): 52 s on 4 vCPUs (Intel Xeon 6975P-C).", "pydefect, finite-size charge corrections, 6 runs: 2 to 3 s each on 4 vCPUs (Intel Xeon), summing to 14 s.", "Its runs, timed or not, include those on the perfect crystal, and any on an element, but not those behind its hull of competing phases."]}}